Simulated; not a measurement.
{"formula": "C10H8AgClN2", "space_group": "C2/c", "property": "relaxed structure and formation energy", "method": {"name": "r²SCAN+rVV10", "program": "dft", "known_error": "On molecular and organic crystals with hydrogen in our tests, none with a Hubbard U, it put 14 formation energies 0.1 eV per atom below their measured enthalpies, and made volumes 5% too small, on average. Its competing phases and elements may have used any of our builds. Put on one zero, their energies agreed within 0.13 meV per atom in nine of ten, but about one magnetic run in fifty ended in another state."}, "notes": ["The hull is built from a list of measured and predicted phases of these elements, in the same method. Most of those were relaxed by a learned potential and then loosely by DFT, which in a few left the potential's cell as it was.", "In our tests the cohesive energies of 22 transition metals missed by 0.4 eV per atom on average, and a compound carries its elements' errors in proportion.", "The formation energy leaves out zero-point energy, which matters with so much hydrogen.", "An organic compound can lie far above the hull and still keep, since its bonds change only over high barriers.", "The groups are judged by their atoms' distances, and leave out bonds to metals.", "A label such as C1 counts that element's sites, in the structure's order.", "The formation energy is relative to fcc Ag, graphite, N₂ molecules, H₂ molecules and Cl₂ molecules.", "Our list of phases has no other structure of this formula, so none was compared.", "r²SCAN+rVV10 puts Cu's and Ag's filled d levels too high, so such a compound's gap is typically 0.6 to 1.1 eV too narrow, and can close."], "values": {"formation_energy_eV_per_atom": -0.037, "energy_above_hull_meV_per_atom": 236, "cohesive_energy_eV_per_atom": 5.03, "band_gap_eV": 1.62, "gap_is_direct": false, "least_direct_gap_eV": 1.64, "density_g_per_cm3": 2.23, "volume_Å3_per_atom": 10.14, "magnetic_order": "none", "covalent_groups_of_non_metals_per_formula_unit": {"C10H8N2": 1}, "dimensions_of_bonding": 2, "is_polar": false, "nearest_neighbours_Å": {"C–H": 1.08, "C–N": 1.34, "C–C": 1.38, "Ag–N": 2.27, "H–Cl": 2.58}, "neighbours": {"Ag": "2 N at 2.27 Å (155° apart) and 3 Cl (1 at 2.70 and 2 at 2.96 Å) [AgN₂Cl₃ square pyramid]", "C1": "3 C (2 at 1.40 and 1 at 1.47 Å)", "C2 and C3": "1 H at 1.08 Å and 2 C at 1.38 to 1.40 Å (C–C–C 119 to 120°)", "C4 and C5": "1 H at 1.08 to 1.09 Å, 1 N at 1.34 Å and 1 C at 1.38 to 1.39 Å (N–C–C 123°)", "N": "2 C at 1.34 Å (118° apart) and 1 Ag at 2.27 Å", "H1, H2, H3 and H4": "1 C at 1.08 to 1.09 Å", "Cl": "4 H (2 at 2.58 and 2 at 2.62 Å) (bonded to other atoms) and 3 Ag (1 at 2.70 and 2 at 2.96 Å)"}, "shortest_distances_of_other_pairs_Å": {"Ag–C": 3.12, "Ag–Ag": 3.65}, "lowest_mixture_of_other_formulas": [{"formula": "C", "share_of_atoms": 0.443}, {"formula": "NH4Cl", "space_group": "P-43m", "share_of_atoms": 0.273, "formation_energy_eV_per_atom": -0.706, "structure_is_from": "the Materials Project"}, {"formula": "NH3", "space_group": "P2_13", "share_of_atoms": 0.182, "formation_energy_eV_per_atom": -0.365, "structure_is_from": "the Materials Project"}, {"formula": "CH4", "space_group": "I-43m", "share_of_atoms": 0.057, "formation_energy_eV_per_atom": -0.258, "structure_is_from": "the Materials Project"}, {"formula": "Ag", "share_of_atoms": 0.045}], "energy_above_that_mixture_meV_per_atom": 236}, "measured": ["Measured at 298 K: a = 12.870 Å, b = 13.548 Å, c = 5.877 Å and β = 116.73° (Sun et al., Acta Crystallographica C, 2009; COD 2017395). The relaxed volume is 2.5% smaller. In the measured cell, the relaxed fractional coordinates put every atom but H within 0.05 Å of its measured place, and every H within 0.20 Å. A measured place of H is often rough, above all where it was found with X-rays, which hardly see H and put it too near the atom that it is bonded to.", "Measured: volume 10.40 Å³/atom (298 K, diffraction)."], "structure": {"cell": {"a": 12.827, "b": 13.328, "c": 5.833, "beta": 116.54}, "sites": [["Ag", "4e", 0, 0.0822, 0.25], ["C", "8f", 0.064, 0.3648, 0.3128], ["C", "8f", 0.1256, 0.3988, 0.1821], ["C", "8f", 0.1285, 0.3368, 0.5687], ["C", "8f", 0.2458, 0.4059, 0.3103], ["C", "8f", 0.2487, 0.3467, 0.6828], ["N", "8f", 0.1929, 0.1186, 0.4422], ["H", "8f", 0.0803, 0.4229, -0.0158], ["H", "8f", 0.086, 0.3039, 0.6749], ["H", "8f", 0.198, 0.1729, 0.1178], ["H", "8f", 0.2034, 0.068, 0.7849], ["Cl", "4e", 0, 0.8798, 0.25]], "relaxed_in": "r²SCAN+rVV10", "before_relaxation": {"source": "a measured one from the Crystallography Open Database", "space_group": "C2/c", "cell": {"a": 12.87, "b": 13.548, "c": 5.877, "beta": 116.73}, "sites": [["Ag", "4e", 0, 0.0807, 0.25], ["C", "8f", 0.0643, 0.365, 0.3135], ["C", "8f", 0.1253, 0.3987, 0.185], ["C", "8f", 0.1286, 0.336, 0.5649], ["C", "8f", 0.2444, 0.4059, 0.3127], ["C", "8f", 0.2475, 0.3461, 0.6797], ["N", "8f", 0.1938, 0.1185, 0.4429], ["H", "8f", 0.0858, 0.4163, 0.0141], ["H", "8f", 0.0915, 0.3099, 0.6553], ["H", "8f", 0.2107, 0.1724, 0.1506], ["H", "8f", 0.216, 0.0711, 0.7759], ["Cl", "4e", 0, 0.8829, 0.25]]}}, "notes_on_the_results": {"notes": ["DFT reaches this structure both by itself and after a learned potential has taken the relaxation's first steps. No distortion of lower symmetry was looked for, except any that an order of spins or orbitals brings, so the crystal may be unstable against one.", "Through its 2 N and 3 Cl, Ag shares edges with 2 Ag, and corners with 2 Ag (Ag–Cl–Ag 160°). That count leaves out C.", "The strongest bonds, judged by their lengths, form layers, and the shortest contact between those is H–Cl at 2.80 Å. Between atoms other than H it is C–N at 3.20 Å.", "No moments survive from a start with parallel spins.", "The band gap is indirect, from a point near k = (0.11, 0.06, 0.47) to a point near k = (0.4, 0.02, 0.38). At their nearest, the two edges' k-points lie 0.15 Å⁻¹ apart. The least direct gap lies at a point near k = (0.26, 0.02, −0.55). Here k is in the reciprocal axes of the conventional cell."]}, "run_times": {"relaxation_and_ground_state": ["The learned potential PET-MAD, first guess at the structure, which DFT may not use (44 atoms): 20 s on 4 vCPUs (AMD EPYC).", "r²SCAN+rVV10 single point, 2 runs (44 atoms, 24 k-points, spin-polarised): 8 to 12 s each on 16 vCPUs (AMD EPYC).", "r²SCAN+rVV10 relaxation, 5 runs (44 atoms): from 10 s (24 k-points, 2 steps) to 22 s (24 k-points, 13 steps) on 16 vCPUs (AMD EPYC), summing to 71 s.", "r²SCAN+rVV10 single point with band energies, 3 runs (44 atoms, 24 k-points): from 14 s (bands at 42 k-points) to 17 s (bands at 66 k-points) on 16 vCPUs (AMD EPYC), summing to 47 s.", "Together these used 38 vCPU-minutes."]}}